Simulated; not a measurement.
{"material": "amorphous Al₀.₇La₀.₃O₁.₅ on GaN", "family": "amorphous insulators on GaN and silicon carbide", "design": {"channel": "GaN", "host": "Al", "guest": "La", "share": 0.3, "nitrogen": 0}, "what": "one periodic stack of amorphous Al₀.₇La₀.₃O₁.₅ and GaN(0001), with two interfaces", "formula": "Al32Ga120La14H18N120O78", "method": "Quenched from the melt with the learned potential PET-MAD, and partly relaxed in r²SCAN with the channel's inner planes held. The barriers use this stack's line-up, HSE06 edges for the channel, and dielectric-dependent PBE0 edges for the vibrating glass. The channel is two mirrored halves, whose backs are capped with hydrogen and face each other across a gap.", "check_against_measurements": {"summary": "Barriers for holes were compared with 18 photoemission values from three groups, mostly of simple oxides on GaN. A change of insulator within one group's values was 0.63 eV off, against 1.03 eV for predicting no change, but among the metal oxides alone it was hardly better than predicting no change. Barriers for electrons failed the same check (1.6 eV off, no better than no change), and oxynitrides, the interface's own dipole and the other properties are unchecked.", "properties": {"barrier for holes": {"bar": "missed, with an error in a change of 0.63 eV, where 0.5 was allowed and predicting no change gives 1.03", "least_change_taken_as_resolved": "0.65 eV"}}, "failed": {"barrier for electrons": "an error in a change of 1.63 eV, against a bar of 0.50 and 1.60 for predicting no change"}}, "known_limit": "Against 12 measured cases on GaN and SiC, ten of this method's conduction edges were within about 0.8 eV, as often high as low. MgO's was about 3 eV too low, and that of an oxide of Al and Ti 1.5 eV too high. So a change in the barrier for electrons between insulators was no better than predicting none.", "caveats": ["By our own rule, a cell is partly crystallised if its cations' strongest Bragg peak is over half a perfect crystal's. Glassy ones have 0.15 to 0.4 of it, and some lie between.", "The hybrid's gaps of these glasses can miss those of real films by about 2 eV either way. Silica's is 9.9 eV against a measured 8.9 (Afanas'ev and Stesmans, 2000), and MgO's barriers on GaN are 2.3 eV for holes and 0.1 for electrons, against a measured 1.2 and 2.8 (Supardan and colleagues, 2019)."], "against_photoemission": "This very pair wasn't compared. In the check's Al₂O₃ on GaN, the insulator's conduction edge over the channel's valence edge is 0.13 eV above the median of 3 series of measurements (whose values span 0.8 eV), and the barrier for holes is within 0.1 eV of the median of 2 series of measurements (whose values span 0.8 eV). This design may miss by another amount.", "quench_ps": 13.8, "partly_crystallised": false, "strongest_bragg_peak_of_the_cations": 0.261, "barriers_ev": {"electrons": 2.307, "holes": 1.024}, "r2scan_gap_at_one_k_point_ev": 2.314, "largest_force_left_ev_angstrom": 0.342, "structure_from_learned_potential": {"lattice_angstrom": [[9.567, 5.524, 0.0], [-9.567, 5.524, 0.0], [0.0, 0.0, 46.35]], "sites_fractional": [["Ga", 0.0046, 0.5044, 0.6055], ["Ga", 0.1688, 0.8378, 0.6032], ["Ga", 0.0029, 0.0014, 0.6045], ["Ga", 0.1724, 0.3348, 0.6058], ["Ga", 0.3361, 0.67, 0.6033], ["Ga", 0.3349, 0.1647, 0.6043], ["Ga", 0.5051, 0.5011, 0.6058], ["Ga", 0.6701, 0.8334, 0.6034], ["Ga", 0.5056, 0.0004, 0.6063], ["Ga", 0.6719, 0.3329, 0.6036], ["Ga", 0.8363, 0.669, 0.6052], ["Ga", 0.8391, 0.1694, 0.6091], ["N", 0.1696, 0.6707, 0.5907], ["N", 0.3396, 0.0019, 0.5915], ["N", 0.1701, 0.1683, 0.591], ["N", 0.3389, 0.503, 0.5921], ["N", 0.503, 0.8353, 0.5905], ["N", 0.5016, 0.3328, 0.5916], ["N", 0.6673, 0.6651, 0.5908], ["N", 0.8371, 0.0039, 0.5921], ["N", 0.6722, 0.1657, 0.5923], ["N", 0.8382, 0.5018, 0.5911], ["N", 0.0014, 0.8343, 0.5907], ["N", 0.0049, 0.3357, 0.5929], ["Ga", 0.1666, 0.6668, 0.5488], ["Ga", 0.3348, 0.0004, 0.5491], ["Ga", 0.1669, 0.1669, 0.5491], ["Ga", 0.3343, 0.5001, 0.5494], ["Ga", 0.5004, 0.834, 0.5489], ["Ga", 0.5002, 0.3335, 0.5492], ["Ga", 0.6665, 0.6661, 0.549], ["Ga", 0.8341, 0.0015, 0.5497], ["Ga", 0.6679, 0.166, 0.5498], ["Ga", 0.8345, 0.5006, 0.5492], ["Ga", 0.9996, 0.8332, 0.5488], ["Ga", 0.0001, 0.3331, 0.5502], ["N", 0.0, 0.5, 0.5355], ["N", 0.1667, 0.8333, 0.5355], ["N", 0.0, 0.0, 0.5355], ["N", 0.1667, 0.3333, 0.5355], ["N", 0.3333, 0.6667, 0.5355], ["N", 0.3333, 0.1667, 0.5355], ["N", 0.5, 0.5, 0.5355], ["N", 0.6667, 0.8333, 0.5355], ["N", 0.5, 0.0, 0.5355], ["N", 0.6667, 0.3333, 0.5355], ["N", 0.8333, 0.6667, 0.5355], ["N", 0.8333, 0.1667, 0.5355], ["Ga", 0.0, 0.5, 0.4933], ["Ga", 0.1667, 0.8333, 0.4933], ["Ga", 0.0, 0.0, 0.4933], ["Ga", 0.1667, 0.3333, 0.4933], ["Ga", 0.3333, 0.6667, 0.4933], ["Ga", 0.3333, 0.1667, 0.4933], ["Ga", 0.5, 0.5, 0.4933], ["Ga", 0.6667, 0.8333, 0.4933], ["Ga", 0.5, 0.0, 0.4933], ["Ga", 0.6667, 0.3333, 0.4933], ["Ga", 0.8333, 0.6667, 0.4933], ["Ga", 0.8333, 0.1667, 0.4933], ["N", 0.1667, 0.6667, 0.4795], ["N", 0.3333, 1.0, 0.4795], ["N", 0.1667, 0.1667, 0.4795], ["N", 0.3333, 0.5, 0.4795], ["N", 0.5, 0.8333, 0.4795], ["N", 0.5, 0.3333, 0.4795], ["N", 0.6667, 0.6667, 0.4795], ["N", 0.8333, 1.0, 0.4795], ["N", 0.6667, 0.1667, 0.4795], ["N", 0.8333, 0.5, 0.4795], ["N", 0.0, 0.8333, 0.4795], ["N", 1.0, 0.3333, 0.4795], ["Ga", 0.1667, 0.6667, 0.4372], ["Ga", 0.3333, 1.0, 0.4372], ["Ga", 0.1667, 0.1667, 0.4372], ["Ga", 0.3333, 0.5, 0.4372], ["Ga", 0.5, 0.8333, 0.4372], ["Ga", 0.5, 0.3333, 0.4372], ["Ga", 0.6667, 0.6667, 0.4372], ["Ga", 0.8333, 1.0, 0.4372], ["Ga", 0.6667, 0.1667, 0.4372], ["Ga", 0.8333, 0.5, 0.4372], ["Ga", 0.0, 0.8333, 0.4372], ["Ga", 1.0, 0.3333, 0.4372], ["N", 0.0, 0.5, 0.4234], ["N", 0.1667, 0.8333, 0.4234], ["N", 0.0, 0.0, 0.4234], ["N", 0.1667, 0.3333, 0.4234], ["N", 0.3333, 0.6667, 0.4234], ["N", 0.3333, 0.1667, 0.4234], ["N", 0.5, 0.5, 0.4234], ["N", 0.6667, 0.8333, 0.4234], ["N", 0.5, 0.0, 0.4234], ["N", 0.6667, 0.3333, 0.4234], ["N", 0.8333, 0.6667, 0.4234], ["N", 0.8333, 0.1667, 0.4234], ["Ga", 0.0, 0.5, 0.3812], ["Ga", 0.1667, 0.8333, 0.3812], ["Ga", 0.0, 0.0, 0.3812], ["Ga", 0.1667, 0.3333, 0.3812], ["Ga", 0.3333, 0.6667, 0.3812], ["Ga", 0.3333, 0.1667, 0.3812], ["Ga", 0.5, 0.5, 0.3812], ["Ga", 0.6667, 0.8333, 0.3812], ["Ga", 0.5, 0.0, 0.3812], ["Ga", 0.6667, 0.3333, 0.3812], ["Ga", 0.8333, 0.6667, 0.3812], ["Ga", 0.8333, 0.1667, 0.3812], ["N", 0.1667, 0.6667, 0.3674], ["N", 0.3333, 1.0, 0.3674], ["N", 0.1667, 0.1667, 0.3674], ["N", 0.3333, 0.5, 0.3674], ["N", 0.5, 0.8333, 0.3674], ["N", 0.5, 0.3333, 0.3674], ["N", 0.6667, 0.6667, 0.3674], ["N", 0.8333, 1.0, 0.3674], ["N", 0.6667, 0.1667, 0.3674], ["N", 0.8333, 0.5, 0.3674], ["N", 0.0, 0.8333, 0.3674], ["N", 1.0, 0.3333, 0.3674], ["H", 0.3333, 1.0, 0.3454], ["H", 0.1667, 0.1667, 0.3454], ["H", 0.3333, 0.5, 0.3454], ["H", 0.5, 0.8333, 0.3454], ["H", 0.6667, 0.6667, 0.3454], ["H", 0.6667, 0.1667, 0.3454], ["H", 0.8333, 0.5, 0.3454], ["H", 0.0, 0.8333, 0.3454], ["H", 1.0, 0.3333, 0.3454], ["Ga", 0.9972, 0.4961, 0.0033], ["Ga", 0.1629, 0.8286, 0.0001], ["Ga", 0.9972, 0.9998, 1.0], ["Ga", 0.1664, 0.3311, 0.0], ["Ga", 0.3286, 0.6644, 0.0003], ["Ga", 0.3278, 0.1675, 0.9996], ["Ga", 0.4989, 0.4997, 0.0017], ["Ga", 0.6652, 0.8368, 0.9998], ["Ga", 0.4932, 0.9959, 0.9989], ["Ga", 0.6602, 0.3273, 0.0014], ["Ga", 0.8298, 0.6618, 0.0012], ["Ga", 0.8322, 0.169, 0.002], ["N", 0.1637, 0.6646, 0.0151], ["N", 0.3274, 0.9988, 0.0132], ["N", 0.1617, 0.1648, 0.0143], ["N", 0.3306, 0.4984, 0.0135], ["N", 0.4969, 0.8317, 0.0135], ["N", 0.4942, 0.3306, 0.0149], ["N", 0.6673, 0.6703, 0.0137], ["N", 0.8321, 0.0006, 0.0142], ["N", 0.6612, 0.1607, 0.0136], ["N", 0.8288, 0.4953, 0.0151], ["N", 0.9967, 0.8317, 0.0127], ["N", 0.0014, 0.3319, 0.0149], ["Ga", 0.167, 0.667, 0.0567], ["Ga", 0.3328, 0.0001, 0.0556], ["Ga", 0.1663, 0.1666, 0.0562], ["Ga", 0.3328, 0.4999, 0.056], ["Ga", 0.4999, 0.8335, 0.0558], ["Ga", 0.4989, 0.3326, 0.0565], ["Ga", 0.667, 0.6677, 0.0561], ["Ga", 0.8334, 0.9998, 0.0562], ["Ga", 0.6655, 0.1655, 0.0561], ["Ga", 0.8325, 0.4993, 0.0568], ["Ga", 0.0001, 0.8335, 0.0558], ["Ga", 0.0008, 0.333, 0.0568], ["N", 0.0, 0.5, 0.0698], ["N", 0.1667, 0.8333, 0.0698], ["N", 0.0, 0.0, 0.0698], ["N", 0.1667, 0.3333, 0.0698], ["N", 0.3333, 0.6667, 0.0698], ["N", 0.3333, 0.1667, 0.0698], ["N", 0.5, 0.5, 0.0698], ["N", 0.6667, 0.8333, 0.0698], ["N", 0.5, 0.0, 0.0698], ["N", 0.6667, 0.3333, 0.0698], ["N", 0.8333, 0.6667, 0.0698], ["N", 0.8333, 0.1667, 0.0698], ["Ga", 0.0, 0.5, 0.1121], ["Ga", 0.1667, 0.8333, 0.1121], ["Ga", 0.0, 0.0, 0.1121], ["Ga", 0.1667, 0.3333, 0.1121], ["Ga", 0.3333, 0.6667, 0.1121], ["Ga", 0.3333, 0.1667, 0.1121], ["Ga", 0.5, 0.5, 0.1121], ["Ga", 0.6667, 0.8333, 0.1121], ["Ga", 0.5, 0.0, 0.1121], ["Ga", 0.6667, 0.3333, 0.1121], ["Ga", 0.8333, 0.6667, 0.1121], ["Ga", 0.8333, 0.1667, 0.1121], ["N", 0.1667, 0.6667, 0.1259], ["N", 0.3333, 1.0, 0.1259], ["N", 0.1667, 0.1667, 0.1259], ["N", 0.3333, 0.5, 0.1259], ["N", 0.5, 0.8333, 0.1259], ["N", 0.5, 0.3333, 0.1259], ["N", 0.6667, 0.6667, 0.1259], ["N", 0.8333, 1.0, 0.1259], ["N", 0.6667, 0.1667, 0.1259], ["N", 0.8333, 0.5, 0.1259], ["N", 0.0, 0.8333, 0.1259], ["N", 1.0, 0.3333, 0.1259], ["Ga", 0.1667, 0.6667, 0.1681], ["Ga", 0.3333, 1.0, 0.1681], ["Ga", 0.1667, 0.1667, 0.1681], ["Ga", 0.3333, 0.5, 0.1681], ["Ga", 0.5, 0.8333, 0.1681], ["Ga", 0.5, 0.3333, 0.1681], ["Ga", 0.6667, 0.6667, 0.1681], ["Ga", 0.8333, 1.0, 0.1681], ["Ga", 0.6667, 0.1667, 0.1681], ["Ga", 0.8333, 0.5, 0.1681], ["Ga", 0.0, 0.8333, 0.1681], ["Ga", 1.0, 0.3333, 0.1681], ["N", 0.0, 0.5, 0.1819], ["N", 0.1667, 0.8333, 0.1819], ["N", 0.0, 0.0, 0.1819], ["N", 0.1667, 0.3333, 0.1819], ["N", 0.3333, 0.6667, 0.1819], ["N", 0.3333, 0.1667, 0.1819], ["N", 0.5, 0.5, 0.1819], ["N", 0.6667, 0.8333, 0.1819], ["N", 0.5, 0.0, 0.1819], ["N", 0.6667, 0.3333, 0.1819], ["N", 0.8333, 0.6667, 0.1819], ["N", 0.8333, 0.1667, 0.1819], ["Ga", 0.0, 0.5, 0.2241], ["Ga", 0.1667, 0.8333, 0.2241], ["Ga", 0.0, 0.0, 0.2241], ["Ga", 0.1667, 0.3333, 0.2241], ["Ga", 0.3333, 0.6667, 0.2241], ["Ga", 0.3333, 0.1667, 0.2241], ["Ga", 0.5, 0.5, 0.2241], ["Ga", 0.6667, 0.8333, 0.2241], ["Ga", 0.5, 0.0, 0.2241], ["Ga", 0.6667, 0.3333, 0.2241], ["Ga", 0.8333, 0.6667, 0.2241], ["Ga", 0.8333, 0.1667, 0.2241], ["N", 0.1667, 0.6667, 0.2379], ["N", 0.3333, 1.0, 0.2379], ["N", 0.1667, 0.1667, 0.2379], ["N", 0.3333, 0.5, 0.2379], ["N", 0.5, 0.8333, 0.2379], ["N", 0.5, 0.3333, 0.2379], ["N", 0.6667, 0.6667, 0.2379], ["N", 0.8333, 1.0, 0.2379], ["N", 0.6667, 0.1667, 0.2379], ["N", 0.8333, 0.5, 0.2379], ["N", 0.0, 0.8333, 0.2379], ["N", 1.0, 0.3333, 0.2379], ["H", 0.3333, 1.0, 0.26], ["H", 0.1667, 0.1667, 0.26], ["H", 0.3333, 0.5, 0.26], ["H", 0.5, 0.8333, 0.26], ["H", 0.6667, 0.6667, 0.26], ["H", 0.6667, 0.1667, 0.26], ["H", 0.8333, 0.5, 0.26], ["H", 0.0, 0.8333, 0.26], ["H", 1.0, 0.3333, 0.26], ["Al", 0.3213, 0.8193, 0.9437], ["Al", 0.2175, 0.1046, 0.7879], ["O", 0.7642, 0.4758, 0.815], ["O", 0.1914, 0.6996, 0.6936], ["O", 0.611, 0.695, 0.9126], ["O", 0.7516, 0.7292, 0.8156], ["O", 0.4384, 0.9843, 0.7118], ["La", 0.9701, 0.8387, 0.7446], ["O", 0.8621, 0.1917, 0.9619], ["O", 0.3142, 0.1512, 0.6455], ["Al", 0.6864, 0.7293, 0.8779], ["Al", 0.145, 0.1531, 0.9395], ["O", 0.5845, 0.7705, 0.8554], ["O", 0.2689, 0.3871, 0.8864], ["O", 0.075, 0.9307, 0.7961], ["O", 0.1767, 0.808, 0.7478], ["O", 0.7866, 0.7931, 0.7144], ["O", 0.3232, 0.6703, 0.9608], ["O", 0.81, 0.6561, 0.6437], ["Al", 0.3366, 0.8078, 0.8851], ["O", 0.8268, 0.5672, 0.7485], ["Al", 0.5767, 0.697, 0.8169], ["O", 0.7698, 0.0661, 0.8565], ["O", 0.5569, 0.7036, 0.7735], ["O", 0.4182, 0.5375, 0.8207], ["O", 0.9957, 0.1642, 0.9175], ["Al", 0.0107, 0.5197, 0.8844], ["O", 0.877, 0.3666, 0.7099], ["O", 0.8582, 0.9631, 0.7677], ["La", 0.3016, 0.2211, 0.858], ["Al", 0.0081, 0.3418, 0.9453], ["O", 0.0376, 0.192, 0.7111], ["O", 0.337, 0.7019, 0.6434], ["O", 0.3758, 0.5037, 0.7358], ["O", 0.233, 0.5861, 0.7781], ["O", 0.9926, 0.4816, 0.9629], ["Al", 0.8507, 0.0428, 0.9446], ["O", 0.516, 0.2545, 0.8723], ["O", 0.634, 0.3246, 0.9627], ["O", 0.0205, 0.6469, 0.7934], ["Al", 0.8013, 0.6257, 0.834], ["O", 0.1871, 0.2082, 0.8124], ["O", 0.0166, 0.9934, 0.6438], ["O", 0.5165, 0.987, 0.6464], ["O", 0.6375, 0.9971, 0.755], ["La", 0.1887, 0.4253, 0.8164], ["O", 0.5079, 0.465, 0.6479], ["O", 0.3724, 0.118, 0.8017], ["Al", 0.7695, 0.434, 0.7221], ["O", 0.5736, 0.0781, 0.8194], ["O", 0.3318, 0.2982, 0.6961], ["O", 0.1741, 0.8491, 0.6445], ["Al", 0.1816, 0.7001, 0.6572], ["O", 0.2161, 0.1119, 0.9081], ["O", 0.1583, 0.3263, 0.9581], ["La", 0.836, 0.954, 0.6783], ["O", 0.4309, 0.7822, 0.9145], ["La", 0.5557, 0.5866, 0.7088], ["Al", 0.1602, 0.9924, 0.6599], ["Al", 0.6028, 0.9424, 0.8425], ["O", 0.1261, 0.9994, 0.6968], ["O", 0.5351, 0.7933, 0.6926], ["Al", 0.557, 0.9196, 0.7199], ["O", 0.1989, 0.1211, 0.7511], ["O", 0.9459, 0.2229, 0.8012], ["O", 0.8229, 0.4223, 0.8747], ["Al", 0.34, 0.3161, 0.6593], ["La", 0.6227, 0.1777, 0.6815], ["O", 0.0452, 0.5384, 0.6445], ["La", 0.5388, 0.142, 0.7671], ["La", 0.3753, 0.527, 0.926], ["O", 0.0348, 0.1539, 0.8645], ["O", 0.992, 0.019, 0.9595], ["La", 0.7992, 0.2798, 0.8312], ["O", 0.8294, 0.6216, 0.961], ["O", 0.1756, 0.6727, 0.8753], ["Al", 0.0858, 0.3147, 0.8843], ["Al", 0.9868, 0.6277, 0.9476], ["O", 0.6493, 0.8927, 0.8099], ["Al", 0.8526, 0.5063, 0.7818], ["Al", 0.2876, 0.8178, 0.72], ["Al", 0.3863, 0.6303, 0.7583], ["O", 0.0365, 0.4011, 0.8573], ["O", 0.9776, 0.6304, 0.9109], ["Al", 0.6643, 0.4191, 0.8812], ["O", 0.8586, 0.1838, 0.6488], ["O", 0.694, 0.5803, 0.8657], ["Al", 0.6057, 0.8404, 0.9258], ["O", 0.7964, 0.3259, 0.7757], ["O", 0.8593, 0.8777, 0.8805], ["La", 0.4482, 0.1564, 0.9258], ["O", 0.2071, 0.3429, 0.6451], ["O", 0.6126, 0.2748, 0.7288], ["O", 0.2957, 0.9023, 0.9115], ["O", 0.5987, 0.4236, 0.9152], ["Al", 0.6774, 0.8829, 0.7733], ["O", 0.6898, 0.8866, 0.9606], ["O", 0.7415, 0.9977, 0.9128], ["Al", 0.187, 0.167, 0.7152], ["Al", 0.5053, 0.8267, 0.657], ["La", 0.0731, 0.8565, 0.8895], ["Al", 0.108, 0.8224, 0.8199], ["Al", 0.3867, 0.9939, 0.8278], ["O", 0.6521, 0.8268, 0.6426], ["Al", 0.6884, 0.4959, 0.6565], ["O", 0.7208, 0.0574, 0.7039], ["O", 0.145, 0.7806, 0.9602], ["O", 0.9747, 0.7357, 0.8453], ["La", 0.0345, 0.3613, 0.6768], ["La", 0.9249, 0.0148, 0.8188], ["O", 0.2711, 0.836, 0.8071], ["Al", 0.1892, 0.7184, 0.7779], ["O", 0.2272, 0.9676, 0.848], ["O", 0.5233, 0.5146, 0.9625], ["O", 0.6974, 0.4854, 0.6935], ["O", 0.2962, 0.1724, 0.9605], ["Al", 0.8721, 0.0448, 0.8844], ["O", 0.4411, 0.914, 0.8575], ["O", 0.0542, 0.42, 0.9111], ["O", 0.4018, 0.7774, 0.7402], ["Al", 0.657, 0.4848, 0.9492], ["O", 0.677, 0.3423, 0.6432], ["O", 0.4536, 0.9776, 0.9598], ["La", 0.8862, 0.1948, 0.7487]]}, "structure_after_r2scan": {"lattice_angstrom": [[9.567, 5.524, 0.0], [-9.567, 5.524, 0.0], [0.0, 0.0, 46.35]], "sites_fractional": [["Ga", 0.0048, 0.504, 0.6057], ["Ga", 0.1691, 0.8381, 0.6029], ["Ga", 0.0034, 0.0019, 0.6045], ["Ga", 0.173, 0.3351, 0.6061], ["Ga", 0.3363, 0.6705, 0.6035], ["Ga", 0.3354, 0.1652, 0.604], ["Ga", 0.5054, 0.5016, 0.606], ["Ga", 0.6696, 0.8334, 0.6043], ["Ga", 0.5062, 0.0008, 0.6066], ["Ga", 0.6719, 0.3338, 0.6039], ["Ga", 0.8368, 0.6691, 0.6052], ["Ga", 0.8407, 0.1717, 0.6099], ["N", 0.1699, 0.671, 0.5907], ["N", 0.3404, 0.0022, 0.5914], ["N", 0.1705, 0.169, 0.5908], ["N", 0.3394, 0.5037, 0.5922], ["N", 0.5033, 0.8357, 0.5906], ["N", 0.5019, 0.3336, 0.5914], ["N", 0.6675, 0.666, 0.591], ["N", 0.837, 0.0045, 0.5926], ["N", 0.673, 0.1667, 0.5926], ["N", 0.839, 0.502, 0.5911], ["N", 0.0016, 0.8346, 0.5905], ["N", 0.0059, 0.3362, 0.5929], ["Ga", 0.1665, 0.6668, 0.5489], ["Ga", 0.3351, 0.0006, 0.5492], ["Ga", 0.1669, 0.1672, 0.5492], ["Ga", 0.3344, 0.5002, 0.5497], ["Ga", 0.5006, 0.8342, 0.5491], ["Ga", 0.5002, 0.3337, 0.5494], ["Ga", 0.6664, 0.6663, 0.5493], ["Ga", 0.8339, 0.0016, 0.5501], ["Ga", 0.6681, 0.1661, 0.5502], ["Ga", 0.8346, 0.5007, 0.5494], ["Ga", 0.9995, 0.8332, 0.5489], ["Ga", 0.0002, 0.3331, 0.5504], ["N", 0.0, 0.5, 0.5355], ["N", 0.1667, 0.8333, 0.5355], ["N", 0.0, 0.0, 0.5355], ["N", 0.1667, 0.3333, 0.5355], ["N", 0.3333, 0.6667, 0.5355], ["N", 0.3333, 0.1667, 0.5355], ["N", 0.5, 0.5, 0.5355], ["N", 0.6667, 0.8333, 0.5355], ["N", 0.5, 0.0, 0.5355], ["N", 0.6667, 0.3333, 0.5355], ["N", 0.8333, 0.6667, 0.5355], ["N", 0.8333, 0.1667, 0.5355], ["Ga", 0.0, 0.5, 0.4933], ["Ga", 0.1667, 0.8333, 0.4933], ["Ga", 0.0, 0.0, 0.4933], ["Ga", 0.1667, 0.3333, 0.4933], ["Ga", 0.3333, 0.6667, 0.4933], ["Ga", 0.3333, 0.1667, 0.4933], ["Ga", 0.5, 0.5, 0.4933], ["Ga", 0.6667, 0.8333, 0.4933], ["Ga", 0.5, 0.0, 0.4933], ["Ga", 0.6667, 0.3333, 0.4933], ["Ga", 0.8333, 0.6667, 0.4933], ["Ga", 0.8333, 0.1667, 0.4933], ["N", 0.1667, 0.6667, 0.4795], ["N", 0.3333, 1.0, 0.4795], ["N", 0.1667, 0.1667, 0.4795], ["N", 0.3333, 0.5, 0.4795], ["N", 0.5, 0.8333, 0.4795], ["N", 0.5, 0.3333, 0.4795], ["N", 0.6667, 0.6667, 0.4795], ["N", 0.8333, 1.0, 0.4795], ["N", 0.6667, 0.1667, 0.4795], ["N", 0.8333, 0.5, 0.4795], ["N", 0.0, 0.8333, 0.4795], ["N", 1.0, 0.3333, 0.4795], ["Ga", 0.1667, 0.6667, 0.4372], ["Ga", 0.3333, 1.0, 0.4372], ["Ga", 0.1667, 0.1667, 0.4372], ["Ga", 0.3333, 0.5, 0.4372], ["Ga", 0.5, 0.8333, 0.4372], ["Ga", 0.5, 0.3333, 0.4372], ["Ga", 0.6667, 0.6667, 0.4372], ["Ga", 0.8333, 1.0, 0.4372], ["Ga", 0.6667, 0.1667, 0.4372], ["Ga", 0.8333, 0.5, 0.4372], ["Ga", 0.0, 0.8333, 0.4372], ["Ga", 1.0, 0.3333, 0.4372], ["N", 0.0, 0.5, 0.4234], ["N", 0.1667, 0.8333, 0.4234], ["N", 0.0, 0.0, 0.4234], ["N", 0.1667, 0.3333, 0.4234], ["N", 0.3333, 0.6667, 0.4234], ["N", 0.3333, 0.1667, 0.4234], ["N", 0.5, 0.5, 0.4234], ["N", 0.6667, 0.8333, 0.4234], ["N", 0.5, 0.0, 0.4234], ["N", 0.6667, 0.3333, 0.4234], ["N", 0.8333, 0.6667, 0.4234], ["N", 0.8333, 0.1667, 0.4234], ["Ga", 0.0, 0.5, 0.3812], ["Ga", 0.1667, 0.8333, 0.3812], ["Ga", 0.0, 0.0, 0.3812], ["Ga", 0.1667, 0.3333, 0.3812], ["Ga", 0.3333, 0.6667, 0.3812], ["Ga", 0.3333, 0.1667, 0.3812], ["Ga", 0.5, 0.5, 0.3812], ["Ga", 0.6667, 0.8333, 0.3812], ["Ga", 0.5, 0.0, 0.3812], ["Ga", 0.6667, 0.3333, 0.3812], ["Ga", 0.8333, 0.6667, 0.3812], ["Ga", 0.8333, 0.1667, 0.3812], ["N", 0.1667, 0.6667, 0.3674], ["N", 0.3333, 1.0, 0.3674], ["N", 0.1667, 0.1667, 0.3674], ["N", 0.3333, 0.5, 0.3674], ["N", 0.5, 0.8333, 0.3674], ["N", 0.5, 0.3333, 0.3674], ["N", 0.6667, 0.6667, 0.3674], ["N", 0.8333, 1.0, 0.3674], ["N", 0.6667, 0.1667, 0.3674], ["N", 0.8333, 0.5, 0.3674], ["N", 0.0, 0.8333, 0.3674], ["N", 1.0, 0.3333, 0.3674], ["H", 0.3333, 1.0, 0.3454], ["H", 0.1667, 0.1667, 0.3454], ["H", 0.3333, 0.5, 0.3454], ["H", 0.5, 0.8333, 0.3454], ["H", 0.6667, 0.6667, 0.3454], ["H", 0.6667, 0.1667, 0.3454], ["H", 0.8333, 0.5, 0.3454], ["H", 0.0, 0.8333, 0.3454], ["H", 1.0, 0.3333, 0.3454], ["Ga", 0.9973, 0.496, 0.0028], ["Ga", 0.163, 0.8284, 0.9996], ["Ga", 0.9973, 0.9999, 0.9998], ["Ga", 0.1664, 0.3313, 0.9999], ["Ga", 0.3287, 0.6646, 0.0001], ["Ga", 0.3276, 0.1675, 0.9993], ["Ga", 0.4989, 0.4991, 0.0014], ["Ga", 0.6657, 0.8375, 0.9994], ["Ga", 0.4933, 0.9962, 0.9985], ["Ga", 0.6599, 0.3272, 0.0009], ["Ga", 0.8297, 0.6615, 0.0007], ["Ga", 0.8322, 0.1686, 0.0015], ["N", 0.1635, 0.6646, 0.015], ["N", 0.3273, 0.9987, 0.013], ["N", 0.1616, 0.165, 0.0143], ["N", 0.331, 0.4987, 0.0135], ["N", 0.4974, 0.8321, 0.0134], ["N", 0.4943, 0.3304, 0.0149], ["N", 0.6676, 0.6705, 0.0134], ["N", 0.8325, 0.001, 0.0141], ["N", 0.6615, 0.161, 0.0134], ["N", 0.829, 0.4952, 0.0149], ["N", 0.9969, 0.8315, 0.0125], ["N", 0.0012, 0.332, 0.0148], ["Ga", 0.1668, 0.6669, 0.0565], ["Ga", 0.3327, 0.0002, 0.0554], ["Ga", 0.1663, 0.1667, 0.056], ["Ga", 0.3327, 0.4998, 0.0559], ["Ga", 0.5, 0.8336, 0.0556], ["Ga", 0.4988, 0.3325, 0.0563], ["Ga", 0.6671, 0.6679, 0.0558], ["Ga", 0.8334, 0.9999, 0.056], ["Ga", 0.6654, 0.1655, 0.0558], ["Ga", 0.8325, 0.4992, 0.0565], ["Ga", 0.0, 0.8334, 0.0556], ["Ga", 0.0008, 0.3331, 0.0566], ["N", 0.0, 0.5, 0.0698], ["N", 0.1667, 0.8333, 0.0698], ["N", 0.0, 0.0, 0.0698], ["N", 0.1667, 0.3333, 0.0698], ["N", 0.3333, 0.6667, 0.0698], ["N", 0.3333, 0.1667, 0.0698], ["N", 0.5, 0.5, 0.0698], ["N", 0.6667, 0.8333, 0.0698], ["N", 0.5, 0.0, 0.0698], ["N", 0.6667, 0.3333, 0.0698], ["N", 0.8333, 0.6667, 0.0698], ["N", 0.8333, 0.1667, 0.0698], ["Ga", 0.0, 0.5, 0.1121], ["Ga", 0.1667, 0.8333, 0.1121], ["Ga", 0.0, 0.0, 0.1121], ["Ga", 0.1667, 0.3333, 0.1121], ["Ga", 0.3333, 0.6667, 0.1121], ["Ga", 0.3333, 0.1667, 0.1121], ["Ga", 0.5, 0.5, 0.1121], ["Ga", 0.6667, 0.8333, 0.1121], ["Ga", 0.5, 0.0, 0.1121], ["Ga", 0.6667, 0.3333, 0.1121], ["Ga", 0.8333, 0.6667, 0.1121], ["Ga", 0.8333, 0.1667, 0.1121], ["N", 0.1667, 0.6667, 0.1259], ["N", 0.3333, 1.0, 0.1259], ["N", 0.1667, 0.1667, 0.1259], ["N", 0.3333, 0.5, 0.1259], ["N", 0.5, 0.8333, 0.1259], ["N", 0.5, 0.3333, 0.1259], ["N", 0.6667, 0.6667, 0.1259], ["N", 0.8333, 1.0, 0.1259], ["N", 0.6667, 0.1667, 0.1259], ["N", 0.8333, 0.5, 0.1259], ["N", 0.0, 0.8333, 0.1259], ["N", 1.0, 0.3333, 0.1259], ["Ga", 0.1667, 0.6667, 0.1681], ["Ga", 0.3333, 1.0, 0.1681], ["Ga", 0.1667, 0.1667, 0.1681], ["Ga", 0.3333, 0.5, 0.1681], ["Ga", 0.5, 0.8333, 0.1681], ["Ga", 0.5, 0.3333, 0.1681], ["Ga", 0.6667, 0.6667, 0.1681], ["Ga", 0.8333, 1.0, 0.1681], ["Ga", 0.6667, 0.1667, 0.1681], ["Ga", 0.8333, 0.5, 0.1681], ["Ga", 0.0, 0.8333, 0.1681], ["Ga", 1.0, 0.3333, 0.1681], ["N", 0.0, 0.5, 0.1819], ["N", 0.1667, 0.8333, 0.1819], ["N", 0.0, 0.0, 0.1819], ["N", 0.1667, 0.3333, 0.1819], ["N", 0.3333, 0.6667, 0.1819], ["N", 0.3333, 0.1667, 0.1819], ["N", 0.5, 0.5, 0.1819], ["N", 0.6667, 0.8333, 0.1819], ["N", 0.5, 0.0, 0.1819], ["N", 0.6667, 0.3333, 0.1819], ["N", 0.8333, 0.6667, 0.1819], ["N", 0.8333, 0.1667, 0.1819], ["Ga", 0.0, 0.5, 0.2241], ["Ga", 0.1667, 0.8333, 0.2241], ["Ga", 0.0, 0.0, 0.2241], ["Ga", 0.1667, 0.3333, 0.2241], ["Ga", 0.3333, 0.6667, 0.2241], ["Ga", 0.3333, 0.1667, 0.2241], ["Ga", 0.5, 0.5, 0.2241], ["Ga", 0.6667, 0.8333, 0.2241], ["Ga", 0.5, 0.0, 0.2241], ["Ga", 0.6667, 0.3333, 0.2241], ["Ga", 0.8333, 0.6667, 0.2241], ["Ga", 0.8333, 0.1667, 0.2241], ["N", 0.1667, 0.6667, 0.2379], ["N", 0.3333, 1.0, 0.2379], ["N", 0.1667, 0.1667, 0.2379], ["N", 0.3333, 0.5, 0.2379], ["N", 0.5, 0.8333, 0.2379], ["N", 0.5, 0.3333, 0.2379], ["N", 0.6667, 0.6667, 0.2379], ["N", 0.8333, 1.0, 0.2379], ["N", 0.6667, 0.1667, 0.2379], ["N", 0.8333, 0.5, 0.2379], ["N", 0.0, 0.8333, 0.2379], ["N", 1.0, 0.3333, 0.2379], ["H", 0.3333, 1.0, 0.26], ["H", 0.1667, 0.1667, 0.26], ["H", 0.3333, 0.5, 0.26], ["H", 0.5, 0.8333, 0.26], ["H", 0.6667, 0.6667, 0.26], ["H", 0.6667, 0.1667, 0.26], ["H", 0.8333, 0.5, 0.26], ["H", 0.0, 0.8333, 0.26], ["H", 1.0, 0.3333, 0.26], ["Al", 0.3221, 0.8193, 0.9435], ["Al", 0.2214, 0.1058, 0.7877], ["O", 0.7716, 0.4793, 0.8151], ["O", 0.188, 0.7051, 0.6933], ["O", 0.6148, 0.6932, 0.9145], ["O", 0.7338, 0.7182, 0.8152], ["O", 0.4372, 0.9904, 0.7112], ["La", 0.959, 0.8323, 0.7443], ["O", 0.8622, 0.1916, 0.9616], ["O", 0.3137, 0.1512, 0.6448], ["Al", 0.6895, 0.7244, 0.8801], ["Al", 0.145, 0.1514, 0.9389], ["O", 0.5818, 0.7619, 0.8583], ["O", 0.2675, 0.3804, 0.888], ["O", 0.0776, 0.933, 0.7951], ["O", 0.1659, 0.8148, 0.7468], ["O", 0.7916, 0.7948, 0.7121], ["O", 0.3234, 0.6713, 0.9608], ["O", 0.8108, 0.6551, 0.6435], ["Al", 0.3363, 0.8046, 0.8847], ["O", 0.8298, 0.5677, 0.7488], ["Al", 0.5608, 0.6753, 0.8239], ["O", 0.7637, 0.0454, 0.853], ["O", 0.5516, 0.6952, 0.7573], ["O", 0.4109, 0.5124, 0.8233], ["O", 0.9984, 0.1646, 0.9179], ["Al", 0.0107, 0.5166, 0.8839], ["O", 0.8789, 0.3665, 0.7099], ["O", 0.8388, 0.9503, 0.7701], ["La", 0.3093, 0.2291, 0.8556], ["Al", 0.0087, 0.3414, 0.9451], ["O", 0.0342, 0.1813, 0.7115], ["O", 0.3357, 0.7031, 0.6435], ["O", 0.3335, 0.5018, 0.7273], ["O", 0.2318, 0.5848, 0.7774], ["O", 0.9934, 0.4818, 0.9625], ["Al", 0.8529, 0.0439, 0.9438], ["O", 0.5189, 0.253, 0.871], ["O", 0.6334, 0.3239, 0.9623], ["O", 0.0292, 0.6517, 0.7926], ["Al", 0.7999, 0.6272, 0.8334], ["O", 0.1824, 0.2048, 0.8117], ["O", 0.0192, 0.9948, 0.6436], ["O", 0.5181, 0.9877, 0.6465], ["O", 0.6266, 0.9891, 0.7563], ["La", 0.1785, 0.4211, 0.8146], ["O", 0.5077, 0.4652, 0.6476], ["O", 0.3772, 0.1276, 0.8034], ["Al", 0.7717, 0.435, 0.7222], ["O", 0.5734, 0.0691, 0.8181], ["O", 0.3342, 0.2927, 0.6958], ["O", 0.173, 0.8489, 0.6439], ["Al", 0.1793, 0.7, 0.6569], ["O", 0.217, 0.1087, 0.9082], ["O", 0.1588, 0.3281, 0.9584], ["La", 0.8402, 0.9588, 0.6782], ["O", 0.4321, 0.7801, 0.9142], ["La", 0.5505, 0.5865, 0.7105], ["Al", 0.162, 0.9928, 0.6598], ["Al", 0.5915, 0.929, 0.8399], ["O", 0.1311, 0.9974, 0.6967], ["O", 0.5224, 0.7898, 0.694], ["Al", 0.5481, 0.9169, 0.7209], ["O", 0.2158, 0.1292, 0.751], ["O", 0.9453, 0.2209, 0.8012], ["O", 0.8237, 0.4171, 0.8744], ["Al", 0.3418, 0.3156, 0.6594], ["La", 0.631, 0.1807, 0.6813], ["O", 0.0463, 0.5358, 0.6446], ["La", 0.5233, 0.1323, 0.7649], ["La", 0.3729, 0.5257, 0.926], ["O", 0.0306, 0.1502, 0.8645], ["O", 0.992, 0.0187, 0.9595], ["La", 0.794, 0.2735, 0.8299], ["O", 0.8287, 0.6202, 0.9606], ["O", 0.1747, 0.6714, 0.8747], ["Al", 0.0846, 0.3098, 0.8846], ["Al", 0.9868, 0.6272, 0.9469], ["O", 0.5798, 0.8329, 0.8076], ["Al", 0.8597, 0.5082, 0.7818], ["Al", 0.2778, 0.8309, 0.7187], ["Al", 0.3675, 0.6274, 0.7523], ["O", 0.0384, 0.3985, 0.8571], ["O", 0.9776, 0.6283, 0.9103], ["Al", 0.6666, 0.4157, 0.8808], ["O", 0.8633, 0.1901, 0.6497], ["O", 0.6959, 0.5783, 0.8658], ["Al", 0.6067, 0.8401, 0.9258], ["O", 0.8007, 0.3277, 0.776], ["O", 0.86, 0.8726, 0.8815], ["La", 0.4448, 0.155, 0.9249], ["O", 0.2085, 0.343, 0.6454], ["O", 0.6172, 0.2746, 0.7291], ["O", 0.2971, 0.9001, 0.9112], ["O", 0.5996, 0.421, 0.9145], ["Al", 0.6546, 0.8597, 0.773], ["O", 0.6915, 0.89, 0.9604], ["O", 0.7426, 0.9971, 0.9119], ["Al", 0.1899, 0.164, 0.7151], ["Al", 0.5026, 0.826, 0.6581], ["La", 0.0764, 0.8574, 0.888], ["Al", 0.1078, 0.8189, 0.8177], ["Al", 0.3873, 0.9944, 0.8274], ["O", 0.6493, 0.8264, 0.6434], ["Al", 0.6881, 0.4974, 0.6572], ["O", 0.7156, 0.0524, 0.7053], ["O", 0.1447, 0.7797, 0.9599], ["O", 0.9733, 0.7428, 0.8434], ["La", 0.0477, 0.3687, 0.6791], ["La", 0.9304, 0.0155, 0.8174], ["O", 0.2756, 0.8438, 0.805], ["Al", 0.1994, 0.7273, 0.7753], ["O", 0.2285, 0.9681, 0.8473], ["O", 0.5214, 0.5104, 0.9623], ["O", 0.6972, 0.4853, 0.694], ["O", 0.2954, 0.1726, 0.9604], ["Al", 0.8669, 0.037, 0.8827], ["O", 0.4382, 0.9089, 0.8568], ["O", 0.0532, 0.4177, 0.9109], ["O", 0.3788, 0.7865, 0.7423], ["Al", 0.6559, 0.4833, 0.9485], ["O", 0.6756, 0.344, 0.6432], ["O", 0.4537, 0.9776, 0.9595], ["La", 0.8731, 0.1848, 0.7482]]}, "definitions": "The barrier for holes is the channel's valence edge less the insulator's, and that for electrons is the insulator's conduction edge less the channel's. By our own rule, the glass's valence edge passes over one filled level for every 20 anions, which in oxides usually puts it 0.2 to 0.7 eV under the highest, and with nitrogen can put it further. Its conduction edge passes over up to as many empty levels that are spread over fewer than ten atoms.", "run_times": ["r²SCAN and HSE06 on the channel's crystal (4 atoms): 11 s on 16 vCPUs (Intel Xeon).", "melt, quench and vibrations of the glass with PET-MAD, 6 runs (110 atoms): 1,191 to 2,491 s each on 4 vCPUs (AMD EPYC, Intel Xeon).", "r²SCAN relaxation of the glass in the DFT code, 6 runs (110 atoms): 117 to 290 s each on 16 vCPUs (AMD EPYC).", "levels of the glass in the DFT code, once with HSE06 and twice with dielectric-dependent PBE0, 6 runs (110 atoms): 220 to 383 s each on 16 vCPUs (AMD EPYC, Intel Xeon).", "melt and quench of the insulator on the channel with PET-MAD, 10 runs (292 atoms): 901 to 1,461 s each on 16 vCPUs (AMD EPYC, Intel Xeon).", "r²SCAN relaxation of the stack in the DFT code, 10 runs (382 atoms): 425 to 1,135 s each on 16 vCPUs (AMD EPYC, Intel Xeon)."]}